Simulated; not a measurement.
{"series": "Nb adatoms at steps of Pt", "what_changes": "the step", "about": "These values are gathered from the members' own records, and the series may have further members that aren't given here. A pair of members is compared in the methods that have both. The methods disagree on it if two put it in opposite orders, each by more than any stated margin, and it's otherwise too close to tell if one is within that margin. Signs are counted likewise. A percentage is null where the mean size is within the margin. Agreement between methods doesn't show that they're right.", "quantities": [{"quantity": "barrier for hopping along the step's foot, in eV", "methods_and_checks": ["Plane-wave PAW in the DFT code. Sites and paths were searched on a learned potential that was corrected to each member's first method, and were converged in every semilocal one, while any hybrid's values are single points. The steps lie only four to six rows apart, and wider terraces weren't tried. That, the slab's thinness and its k-mesh can each move a small value by a large part of itself. A barrier for hopping is the highest saddle on the lowest route that was found from the adatom's lowest site to a copy of it, less that site's energy. Against 5 measured barriers along steps, r²SCAN+rVV10's median error is 35% (0.27 eV), and against 10 measured Ehrlich–Schwoebel barriers it is 0.15 eV (120% of their mean size), with 0.68 eV the worst. PBEsol's are 39% and 136%, and RPBE's 30% and 98%. Always guessing the median measured value would err by 18% and 0.05 eV (44%), so both miss our marks. It was noticed afterwards that one measured descent probably counts from a trap at the step's brink. Counted so, r²SCAN+rVV10's median error falls to 0.10 eV (85%), which still misses. Real steps have kinks, at which descent can be easier."], "members": [{"member": "a B step (with a triangular microfacet) of Pt(111)", "note": "Its own record lists a doubt, and the adatom is only metastable on the surface.", "PBEsol": 0.667, "r²SCAN+rVV10": 0.635, "RPBE": 0.484}, {"member": "a close-packed step of Pt(100)", "note": "Its own record lists a doubt, and the adatom is only metastable on the surface.", "r²SCAN+rVV10": 1.047, "PBEsol": 1.059, "RPBE": 0.962}, {"member": "an A step (with a square microfacet) of Pt(111)", "note": "Its own record lists a doubt, and the adatom is only metastable on the surface.", "PBEsol": 1.027, "r²SCAN+rVV10": 0.97, "RPBE": 0.914}], "agreement": {"margin": 0.02, "all methods": {"on_each_member's_sign": {"agree": 3, "disagree": 0}, "on_each_pair's_order": {"agree": 3, "disagree": 0}}, "r²SCAN+rVV10 against PBEsol": {"on_each_member's_sign": {"agree": 3, "disagree": 0}, "on_each_pair's_order": {"agree": 3, "disagree": 0}, "mean_difference": -0.0337, "mean_absolute_difference_as_percent_of_the_mean_size": 3.7, "mean_absolute_difference_in_changes_between_members_as_percent_of_their_mean_size": 11.5}, "RPBE against PBEsol": {"on_each_member's_sign": {"agree": 3, "disagree": 0}, "on_each_pair's_order": {"agree": 3, "disagree": 0}, "mean_difference": -0.131, "mean_absolute_difference_as_percent_of_the_mean_size": 14.3, "mean_absolute_difference_in_changes_between_members_as_percent_of_their_mean_size": 21.9}}}, {"quantity": "Ehrlich–Schwoebel barrier, by a hop, in eV", "methods_and_checks": ["Plane-wave PAW in the DFT code. Sites and paths were searched on a learned potential that was corrected to each member's first method, and were converged in every semilocal one, while any hybrid's values are single points. The steps lie only four to six rows apart, and wider terraces weren't tried. That, the slab's thinness and its k-mesh can each move a small value by a large part of itself. An Ehrlich–Schwoebel barrier is the descent's saddle less that of the terrace's hop. Against 5 measured barriers along steps, r²SCAN+rVV10's median error is 35% (0.27 eV), and against 10 measured Ehrlich–Schwoebel barriers it is 0.15 eV (120% of their mean size), with 0.68 eV the worst. PBEsol's are 39% and 136%, and RPBE's 30% and 98%. Always guessing the median measured value would err by 18% and 0.05 eV (44%), so both miss our marks. It was noticed afterwards that one measured descent probably counts from a trap at the step's brink. Counted so, r²SCAN+rVV10's median error falls to 0.10 eV (85%), which still misses. Real steps have kinks, at which descent can be easier."], "members": [{"member": "a B step (with a triangular microfacet) of Pt(111)", "note": "Its own record lists a doubt, and the adatom is only metastable on the surface.", "PBEsol": 0.899, "r²SCAN+rVV10": 0.987}, {"member": "a close-packed step of Pt(100)", "note": "Its own record lists a doubt, and the adatom is only metastable on the surface.", "r²SCAN+rVV10": 0.549, "PBEsol": 0.604, "RPBE": 0.507}, {"member": "an A step (with a square microfacet) of Pt(111)", "note": "Its own record lists a doubt, and the adatom is only metastable on the surface.", "PBEsol": 0.971, "r²SCAN+rVV10": 0.935, "RPBE": 0.959}], "agreement": {"margin": 0.02, "all methods": {"on_each_member's_sign": {"agree": 3, "disagree": 0}, "on_each_pair's_order": {"agree": 2, "disagree": 1}}, "r²SCAN+rVV10 against PBEsol": {"on_each_member's_sign": {"agree": 3, "disagree": 0}, "on_each_pair's_order": {"agree": 2, "disagree": 1}, "mean_difference": -0.001, "mean_absolute_difference_as_percent_of_the_mean_size": 7.2, "mean_absolute_difference_in_changes_between_members_as_percent_of_their_mean_size": 39.0}, "RPBE against PBEsol": {"on_each_member's_sign": {"agree": 2, "disagree": 0}, "on_each_pair's_order": {"agree": 1, "disagree": 0}, "mean_difference": -0.0545, "mean_absolute_difference_as_percent_of_the_mean_size": 6.9, "mean_absolute_difference_in_changes_between_members_as_percent_of_their_mean_size": 23.2}}}, {"quantity": "Ehrlich–Schwoebel barrier, by exchange, in eV", "methods_and_checks": ["Plane-wave PAW in the DFT code. Sites and paths were searched on a learned potential that was corrected to each member's first method, and were converged in every semilocal one, while any hybrid's values are single points. The steps lie only four to six rows apart, and wider terraces weren't tried. That, the slab's thinness and its k-mesh can each move a small value by a large part of itself. An Ehrlich–Schwoebel barrier is the descent's saddle less that of the terrace's hop. Against 5 measured barriers along steps, r²SCAN+rVV10's median error is 35% (0.27 eV), and against 10 measured Ehrlich–Schwoebel barriers it is 0.15 eV (120% of their mean size), with 0.68 eV the worst. PBEsol's are 39% and 136%, and RPBE's 30% and 98%. Always guessing the median measured value would err by 18% and 0.05 eV (44%), so both miss our marks. It was noticed afterwards that one measured descent probably counts from a trap at the step's brink. Counted so, r²SCAN+rVV10's median error falls to 0.10 eV (85%), which still misses. Real steps have kinks, at which descent can be easier."], "members": [{"member": "a B step (with a triangular microfacet) of Pt(111)", "note": "Its own record lists a doubt, and the adatom is only metastable on the surface.", "PBEsol": 0.105, "r²SCAN+rVV10": 0.149, "RPBE": 0.139}, {"member": "a close-packed step of Pt(100)", "note": "Its own record lists a doubt, and the adatom is only metastable on the surface.", "r²SCAN+rVV10": -1.31, "PBEsol": -1.258, "RPBE": -1.31}, {"member": "an A step (with a square microfacet) of Pt(111)", "note": "Its own record lists a doubt, and the adatom is only metastable on the surface.", "PBEsol": -0.276, "r²SCAN+rVV10": -0.227, "RPBE": -0.227}], "agreement": {"margin": 0.02, "all methods": {"on_each_member's_sign": {"agree": 3, "disagree": 0}, "on_each_pair's_order": {"agree": 3, "disagree": 0}}, "r²SCAN+rVV10 against PBEsol": {"on_each_member's_sign": {"agree": 3, "disagree": 0}, "on_each_pair's_order": {"agree": 3, "disagree": 0}, "mean_difference": 0.0137, "mean_absolute_difference_as_percent_of_the_mean_size": 8.8, "mean_absolute_difference_in_changes_between_members_as_percent_of_their_mean_size": 7.4}, "RPBE against PBEsol": {"on_each_member's_sign": {"agree": 3, "disagree": 0}, "on_each_pair's_order": {"agree": 3, "disagree": 0}, "mean_difference": 0.0103, "mean_absolute_difference_as_percent_of_the_mean_size": 8.2, "mean_absolute_difference_in_changes_between_members_as_percent_of_their_mean_size": 7.4}}}, {"quantity": "energy at the step's foot, from the terrace, in eV", "methods_and_checks": ["Plane-wave PAW in the DFT code. Sites and paths were searched on a learned potential that was corrected to each member's first method, and were converged in every semilocal one, while any hybrid's values are single points. The steps lie only four to six rows apart, and wider terraces weren't tried. That, the slab's thinness and its k-mesh can each move a small value by a large part of itself. It is negative where the step's foot binds the adatom more strongly than the terrace does. It wasn't checked against measurements."], "members": [{"member": "a B step (with a triangular microfacet) of Pt(111)", "note": "Its own record lists a doubt, and the adatom is only metastable on the surface.", "PBEsol": -1.268, "r²SCAN+rVV10": -1.242, "RPBE": -1.002}, {"member": "a close-packed step of Pt(100)", "note": "Its own record lists a doubt, and the adatom is only metastable on the surface.", "r²SCAN+rVV10": -0.426, "PBEsol": -0.428, "RPBE": -0.356}, {"member": "an A step (with a square microfacet) of Pt(111)", "note": "Its own record lists a doubt, and the adatom is only metastable on the surface.", "PBEsol": -1.61, "r²SCAN+rVV10": -1.576, "RPBE": -1.36}], "agreement": {"margin": 0.02, "all methods": {"on_each_member's_sign": {"agree": 3, "disagree": 0}, "on_each_pair's_order": {"agree": 3, "disagree": 0}}, "r²SCAN+rVV10 against PBEsol": {"on_each_member's_sign": {"agree": 3, "disagree": 0}, "on_each_pair's_order": {"agree": 3, "disagree": 0}, "mean_difference": 0.0207, "mean_absolute_difference_as_percent_of_the_mean_size": 1.9, "mean_absolute_difference_in_changes_between_members_as_percent_of_their_mean_size": 2.7}, "RPBE against PBEsol": {"on_each_member's_sign": {"agree": 3, "disagree": 0}, "on_each_pair's_order": {"agree": 3, "disagree": 0}, "mean_difference": 0.196, "mean_absolute_difference_as_percent_of_the_mean_size": 17.8, "mean_absolute_difference_in_changes_between_members_as_percent_of_their_mean_size": 16.4}}}, {"quantity": "adsorption energy at the step's foot, in eV", "methods_and_checks": ["Plane-wave PAW in the DFT code. Sites and paths were searched on a learned potential that was corrected to each member's first method, and were converged in every semilocal one, while any hybrid's values are single points. The steps lie only four to six rows apart, and wider terraces weren't tried. That, the slab's thinness and its k-mesh can each move a small value by a large part of itself. An adsorption energy is from the clean slab and the free atom, and is negative where the atom binds. Against 26 measured adsorption energies of metal atoms, nearly all on metals, r²SCAN+rVV10's median error is 26% (0.53 eV; always guessing the measured median gives 15%), and it binds too strongly in 21. That misses our mark of 10%."], "members": [{"member": "a B step (with a triangular microfacet) of Pt(111)", "note": "Its own record lists a doubt, and the adatom is only metastable on the surface.", "PBEsol": -8.81, "r²SCAN+rVV10": -8.066, "RPBE": -7.374}, {"member": "a close-packed step of Pt(100)", "note": "Its own record lists a doubt, and the adatom is only metastable on the surface.", "r²SCAN+rVV10": -8.601, "PBEsol": -9.282, "RPBE": -7.864}, {"member": "an A step (with a square microfacet) of Pt(111)", "note": "Its own record lists a doubt, and the adatom is only metastable on the surface.", "PBEsol": -9.144, "r²SCAN+rVV10": -8.366, "RPBE": -7.722}], "agreement": {"margin": 0.02, "all methods": {"on_each_member's_sign": {"agree": 3, "disagree": 0}, "on_each_pair's_order": {"agree": 3, "disagree": 0}}, "r²SCAN+rVV10 against PBEsol": {"on_each_member's_sign": {"agree": 3, "disagree": 0}, "on_each_pair's_order": {"agree": 3, "disagree": 0}, "mean_difference": 0.734, "mean_absolute_difference_as_percent_of_the_mean_size": 8.1, "mean_absolute_difference_in_changes_between_members_as_percent_of_their_mean_size": 20.6}, "RPBE against PBEsol": {"on_each_member's_sign": {"agree": 3, "disagree": 0}, "on_each_pair's_order": {"agree": 3, "disagree": 0}, "mean_difference": 1.43, "mean_absolute_difference_as_percent_of_the_mean_size": 15.7, "mean_absolute_difference_in_changes_between_members_as_percent_of_their_mean_size": 3.8}}}]}